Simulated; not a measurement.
{"formula": "BiMnGaO5", "space_group": "Pbam", "property": "refractive index and optical absorption", "method": {"name": "r²SCAN+U by independent particles, moved to HSE06's gap, without excitons, local fields, phonons or spin–orbit coupling", "program": "dft", "known_error": "We have no test on magnets, and in our tests on 54 other crystals with direct gaps over 1.2 eV, it missed the refractive index measured below the gap by 3% on average."}, "notes": ["In a magnet one shift for all transitions is crude, and those within an ion's own shell, which colour many such crystals, are missing. If p, d or f levels of Bi form a band edge, spin–orbit coupling mixes them, which can brighten a weak or forbidden transition, though not one that parity forbids, and can shrink the spread between polarisations.", "Spin–orbit coupling, which is left out, narrows the band gap by an estimated 0.05 eV, and may move the onsets by as much.", "The onsets share the error of HSE06's gap. In our tests on 44 magnetic insulators of 3d metals, HSE06 missed the measured gap, mostly an edge of absorption, by 0.7 eV on average, and was usually too wide.", "Coordinates of k are in the reciprocal axes of the conventional cell.", "The remaining notes are on the crystal's structure and ground state.", "In our tests on oxides, the gap in r²SCAN with a U missed measured ones by 0.5 eV on average, and was about as often too wide as too narrow.", "r²SCAN+U can choose the wrong magnetic order, or give one to a crystal that really has none."], "caution": "The crystal's structure or ground state is in some doubt; see the notes after the results.", "structure": {"cell": {"a": 7.479, "b": 8.577, "c": 5.746}, "sites": [["Bi", "4g", 0.1451, 0.3355, 0], ["Mn", "4e", 0, 0, 0.2549], ["Ga", "4h", 0.1121, 0.6455, 0.5], ["O", "4f", 0, 0.5, 0.2824], ["O", "4g", 0.1547, 0.0531, 0], ["O", "4h", 0.1491, 0.0712, 0.5], ["O", "8i", 0.1079, 0.7988, 0.2531]], "relaxed_in": "r²SCAN+U (U = 1.7 eV on Mn)", "starting_structure": "a guess, made by putting other elements into another crystal's structure, and relaxing or resizing it with learned potentials"}, "values": {"refractive_index_at_long_wavelengths": 2.4, "electronic_permittivity": 5.76, "refractive_index_at_589_nm": 2.54, "refractive_index_at_589_nm_by_polarisation": {"along a": 2.47, "along b": 2.58, "along c": 2.56}, "birefringence_at_long_wavelengths": 0.09, "birefringence_at_589_nm": 0.116, "abbe_number": null, "onset_of_direct_absorption_at_1_per_μm_eV": 2.72, "onset_above_band_gap_eV": 0.49, "onset_of_direct_absorption_at_10_per_μm_eV": 3.56, "direct_absorption_at_589_nm_per_μm": 0, "efficiency_of_an_ideal_solar_cell_0.5_μm_thick_by_direct_absorption_percent": 8.0}, "ground_state": {"method": "r²SCAN+U", "program": "dft", "energy_above_hull_meV_per_atom": 0, "magnetic_order": "antiferromagnetic"}, "notes_on_the_results": {"notes": ["Every transition is moved up by 0.92 eV, which makes the least direct gap 2.44 eV, as in HSE06. The band gap in HSE06 is 2.22 eV, and without phonons nothing is absorbed between the two.", "The transition across r²SCAN+U's least direct gap, at a point near k = (0.28, 0.29, 0.47), is forbidden or nearly so: its Kane energy 2|p|²/m is under 0.01 eV. The first transition at that point whose mean Kane energy is 1 eV or more lies 2.64 eV higher.", "Some polarisation reaches 1 per μm at 2.50 eV, and at 2.94 eV all of them do, a spread of 0.43 eV. By axis, it is first reached at 2.94 eV along a, 2.50 eV along b and 2.62 eV along c. In between, the strongest absorption falls back to 0.94 per μm, at 2.62 eV.", "Up to 9 eV, the mean ε₂, smoothed, has peaks of 5.7 at 4.9 eV, 7.7 at 6.4 eV and 7.6 at 7.4 eV.", "The mean index rises by 0.1313 from 656 to 486 nm, for an Abbe number of 11.7, which doesn't count, since the crystal absorbs at or near those wavelengths.", "Sunlight (AM1.5G) offers 10.2 mA/cm² above the band gap of 2.22 eV, of which a film 500 nm thick on a mirror, with no reflection at its front, absorbs 4.6 by direct transitions. With only the radiative loss of a perfect absorber with that gap, a film's efficiency would be 8.0%.", "The remaining notes are on the crystal's structure and ground state.", "In rougher runs, whose k-points may differ, another magnetic order has nearly the lowest one's energy, and a gap in r²SCAN+U that is about 0.3 eV narrower."]}, "run_times": {"this_property": ["HSE06 single point with band energies (32 atoms, 24 k-points, bands at 8 k-points, spin-polarised): 2.2 min on 16 vCPUs (AMD EPYC).", "r²SCAN+U single point with independent-particle optics, 2 runs (32 atoms, 128 k-points, spin-polarised): 2.0 min (1 k-point for the optics, 64 empty bands) and 32 min (105 empty bands) on 16 vCPUs (AMD EPYC).", "Together these used 9.7 vCPU-hours."]}}